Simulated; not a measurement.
{"formula": "C4S6", "space_group": "P2_1/c", "property": "band gap", "method": {"name": "HSE06, without phonons or spin–orbit coupling, but for the values that name the coupling", "program": "dft", "known_error": ""}, "notes": ["HSE06's band edges were sought on its k-mesh, at points where the ground state's bands lie at or near their edges, and where its own levels pointed to a narrower gap. So a place that symmetry doesn't fix is usually taken from those bands, and is only rough.", "Coordinates of k are in the reciprocal axes of the conventional cell.", "The remaining notes are on the crystal's structure and ground state.", "A real form can lie above another if it is made at high pressure or temperature. DFT can also misrank two forms, as r²SCAN puts rutile above anatase, and hcp Co above bcc."], "values": {"band_gap_eV": 2.33, "gap_type": "indirect, but nearly direct", "valence_top_at": "near k = (0.5, 0.15, 0.01)", "conduction_bottom_at": "Γ", "least_direct_gap_eV": 2.36, "least_direct_gap_at": "near k = (0.5, 0.15, 0.01)", "band_gap_with_spin_orbit_eV": 2.33}, "structure": {"cell": {"a": 5.746, "b": 6.675, "c": 10.449, "beta": 108.72}, "sites": [["C", "4e", 0.0745, 0.0068, 0.4607], ["C", "4e", 0.2141, 0.6883, 0.6035], ["S", "4e", 0.0282, 0.2098, 0.3531], ["S", "4e", 0.2892, 0.6811, 0.9784], ["S", "4e", 0.3657, 0.0119, 0.179]], "relaxed_in": "r²SCAN+rVV10", "starting_structure": "a measured one from the Crystallography Open Database"}, "ground_state": {"method": "r²SCAN+rVV10", "program": "dft", "energy_above_hull_meV_per_atom": 315, "band_gap_eV": 1.77, "magnetic_order": "none"}, "notes_on_the_results": {"notes": ["Spin–orbit coupling doesn't change the gap in r²SCAN on this structure, and so is taken not to change HSE06's.", "The remaining notes are on the crystal's structure and ground state.", "Another structure of this formula, one from the Materials Project in space group P2_1/c too, made of separate C₄S₆ molecules whose atoms are bonded differently, lies 35 meV per atom below the crystal."]}, "run_times": {"this_property": ["HSE06 single point with band energies (20 atoms, 30 k-points, bands at 8 k-points): 25 s on 16 vCPUs (AMD EPYC).", "r²SCAN single point, 2 runs (20 atoms): 9 s (30 k-points) and 16 s (108 k-points) on 4 vCPUs.", "r²SCAN single point with band energies, 3 runs (20 atoms, 30 k-points): from 11 s (bands at 40 k-points) to 19 s (bands at 73 k-points) on 4 vCPUs (AMD EPYC 9R45), summing to 41 s.", "r²SCAN+SOC single point with band energies (20 atoms, 30 k-points, with a search for the band edges over many further k-points): 18 s on 16 vCPUs (Intel Xeon).", "Together these used 16 vCPU-minutes.", "Of these, the runs added for a study of the band edges with spin–orbit coupling (methods run: r²SCAN, r²SCAN+SOC) used 9.2 vCPU-minutes.", "A calculation may also rest on runs that weren't added for it."]}}